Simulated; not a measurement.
{"film": "silicon-rich hydrogenated amorphous silicon nitride (SiN:H) with 13% H", "guest": "Ti", "method": "Plane-wave PAW DFT in our DFT code, at Γ, in fixed periodic cells with one added atom of the guest. Many starts were proposed by a learned potential, and r²SCAN found every structure here, with a cutoff of 330 eV, coarse grids and a held total spin. Energies are single points at those structures, with a free spin and the program's search for lower electronic states, in r²SCAN, r²SCAN+rVV10 and PBEsol at 570 eV, and in HSE06 and DD-PBE0 at 510 eV. (The cutoffs are smooth, and the program's warnings quote their upper ends, 10% higher.) Another method may prefer another site, spin or path than r²SCAN's. DD-PBE0 is PBE0 with 1/ε∞ of exact exchange, here 0.25. A full shell with a wide gap was tested for a magnetic state only in r²SCAN. There is no spin–orbit coupling, and no thermal or zero-point term. A cell's highest filled and lowest empty Kohn–Sham levels are given where they lie at the guest, shifted for its images, which can put them outside the gap.", "cells": "The film is modelled by 5 periodic cells, with no surface, which were chosen from 12 for a low energy and a wide gap. Each was built from chosen groups, with no dangling bond, by Wooten, Winer and Weaire's bond switching on our own rough springs, at a chosen 2.6 g/cm³, so its chemistry is assumed, and a deposited film has more defects. The learned potential PET-MAD-S 1.6 then relaxed each, with or without a brief anneal, and kept whichever of 50 or more local disturbances lowered it, and r²SCAN+rVV10 relaxed it to zero stress. This record uses 2 of them.", "check_against_measurements": "We found no measured energy of solution or charge level to check these against. Ten ions' bonds in silica, two silicate glasses and As₂Se₃ were a mean of 3.7% from those in X-ray absorption, and mostly too long, which missed our mark of 3%. The measured ions have compensating charges nearby, which these lack, and six are in a glass of another composition.", "known_errors": "Cells scatter by a median 0.14 eV, and in 10 trials another seed's first search moved the stablest energy by a mean of 0.15 eV (each about 6% of a typical one), and at worst by 0.65 eV. In cells four times as large, 9 energies at charge +1 moved by a mean of 0.02 eV (about 1%), 16 at +2 by 0.10 eV (2%), and 10 at higher charges by 0.25 eV (5%), and at worst by 0.53 eV. About a tenth of charged sites have a potential that is centred away from the guest, and can be further off. VASP's r²SCAN, at the same structures, differed from 21 energies of solution by a mean of 0.04 eV (1.5%). A search twice as hard found a site over 0.1 eV lower for 16 of 81 charges, and ended that much higher for 3. Real films have rarer and deeper sites, and other defects, than a few small cells do, and their density may differ.", "film_alone": {"atoms_in_a_cell": {"Si": 52, "N": 56, "H": 16}, "density_g_per_cm3": 2.63, "r²SCAN_permittivity_at_Γ_as_a_median_of_three_cells": {"static": 7.06, "optical": 4.07}, "gap_at_Γ_eV": {"r²SCAN": 2.62, "r²SCAN+rVV10": 2.59, "PBEsol": 2.21, "HSE06": 3.29, "DD-PBE0": 4.03}, "flaws_summed_over_these_cells": {"Si with 3 bonds": 2}}, "definitions": "An energy of solution is that of moving one atom from its own crystal (hcp Ti, relaxed in each semilocal method on a dense mesh), or from the vacuum, to the lowest site found in a cell. Any electrons go to or from the middle of that method's gap. A real contact sets another Fermi level, and each eV higher adds the charge × 1 eV, so a negative energy needn't mean that the metal dissolves. A charge is the whole cell's, and needn't be the guest's oxidation state. Its images are corrected by Kumagai and Oba's scheme. Charges from 0 to +4 were tried. A learned potential relaxed over 100 starts in a cell, in its voids and its bonds, and at each charge r²SCAN relaxed the lowest few and some others. The guest replaces no atom, so a slow reaction with the film could end lower. A charge has values only if r²SCAN leaves no loose electron, hole or spin in the film in at least half of the cells, though the film's own bonds may take up or give a pair of electrons. A level under 0 or over the gap lies in a band. Two of the film's atoms count as bonded up to 0.33 Å over their covalent radii's sum, unless both are Si, Ge, B or P and they share two or more N, O or C neighbours. A bond is listed as broken or made only if their distance also changes by over 0.5 Å, and a metal's contacts with metals, Si or Ge aren't listed.", "stablest_charge_at_mid-gap": {"r²SCAN": "0", "r²SCAN+rVV10": "0", "PBEsol": "0", "HSE06": "0", "DD-PBE0": "0"}, "its_mean_energy_of_solution_eV": {"from_its_crystal": {"r²SCAN": 0.22, "r²SCAN+rVV10": 0.09, "PBEsol": 0.39}, "from_the_free_atom": {"r²SCAN": -4.42, "r²SCAN+rVV10": -4.78, "PBEsol": -5.43, "HSE06": -4.01, "DD-PBE0": -4.01}}, "references'_moments_μB": {"the_free_atom": {"r²SCAN": 4.0, "r²SCAN+rVV10": 4.0, "PBEsol": 4.0, "HSE06": 2.0, "DD-PBE0": 2.0}}, "mean_charge_levels_over_the_valence_edge_eV": {"r²SCAN": {"+4/+3": -1.17, "+3/+2": -0.74, "+2/+1": 0.38, "+1/0": 0.89}, "r²SCAN+rVV10": {"+4/+3": -1.15, "+3/+2": -0.77, "+2/+1": 0.4, "+1/0": 0.88}, "PBEsol": {"+4/+3": -1.04, "+3/+2": -0.74, "+2/+1": 0.27, "+1/0": 0.8}, "HSE06": {"+4/+3": -0.94, "+3/+2": -0.24, "+2/+1": 0.74, "+1/0": 1.44}, "DD-PBE0": {"+4/+3": -0.58, "+3/+2": 0.13, "+2/+1": 1.1, "+1/0": 1.81}}, "methods_agree_on": {"the_stablest_charge": true, "the_sign_from_its_crystal": true, "the_sign_from_the_free_atom": true}, "by_charge": {"0": {"mean_from_its_crystal_eV": {"r²SCAN": 0.22, "r²SCAN+rVV10": 0.09, "PBEsol": 0.39}, "mean_from_the_free_atom_eV": {"r²SCAN": -4.42, "r²SCAN+rVV10": -4.78, "PBEsol": -5.43, "HSE06": -4.01, "DD-PBE0": -4.01}, "r²SCAN_lowest_sites": {"cell 1": {"from_its_crystal_eV": 0.11, "film's_bonds_changed": {"broken": {"Si–H": 1, "Si–Si": 1, "Si–N": 2}, "made": {"Si–Si": 1, "Si–H": 1}}, "neighbours_Å": "N 1.93, N 1.94, N 2.19, Si 2.53, Si 2.59", "cell's_moment_μB": 0, "lowest_empty_level": {"over_the_film's_valence_edge_eV": 2.13, "share_on_the_guest": 0.68}, "atoms_within_3.6_Å_of_the_guest_xyz": "N -0.93 -0.92 1.42; N 1.60 -0.84 -0.70; N -0.37 1.50 -1.55; Si 0.66 2.41 -0.35; Si -1.50 -1.24 -1.71; H -1.34 1.84 -1.56; Si -2.56 -1.02 0.89; Si 0.16 -2.01 2.10; N -2.84 0.67 0.28; N 1.73 -1.21 2.04; Si 2.59 -1.54 0.57; Si -0.04 0.81 -3.13; Si 2.17 -0.85 -2.34; H 1.87 2.47 -1.22; N -0.81 -0.73 -3.21"}, "cell 2": {"from_its_crystal_eV": 0.33, "film's_bonds_changed": {"broken": {"Si–N": 1, "Si–H": 1}, "made": {"Si–Si": 1, "Si–H": 1}}, "neighbours_Å": "H 1.84, H 2.06, N 2.09, N 2.30, N 2.32, N 2.54, N 2.62", "cell's_moment_μB": 2.0, "guest's_Hirshfeld_moment_μB": 1.5, "highest_filled_level": {"over_the_film's_valence_edge_eV": 1.2, "share_on_the_guest": 0.69}, "atoms_within_3.6_Å_of_the_guest_xyz": "H -0.46 1.40 1.10; H -1.81 0.39 -0.88; N -0.34 -2.02 -0.39; N 1.60 1.63 -0.21; N 0.34 0.29 -2.28; Si 0.21 -2.18 1.23; N -0.74 -1.02 2.21; N 1.86 -1.38 1.23; Si -1.38 0.14 -2.33; Si 0.94 2.22 1.34; Si 1.05 1.81 -1.84; N 1.28 0.92 2.65; Si -0.54 -2.65 -1.95; Si -0.07 0.14 3.42; Si 2.62 -0.11 2.26; Si 2.86 -2.09 -0.03"}}}, "+1": {"mean_from_its_crystal_eV": {"r²SCAN": 0.64, "r²SCAN+rVV10": 0.51, "PBEsol": 0.69}, "mean_from_the_free_atom_eV": {"r²SCAN": -4.01, "r²SCAN+rVV10": -4.37, "PBEsol": -5.13, "HSE06": -3.8, "DD-PBE0": -3.8}, "r²SCAN_lowest_sites": {"cell 1": {"from_its_crystal_eV": 0.76, "charge_correction_in_that_eV": 0.24, "film's_bonds_changed": {"broken": {"Si–N": 2}, "made": {"Si–Si": 1}}, "neighbours_Å": "N 1.95, N 1.96, H 2.19, N 2.21, N 2.38, N 2.54", "cell's_moment_μB": 1.0, "guest's_Hirshfeld_moment_μB": 0.82, "highest_filled_level": {"over_the_film's_valence_edge_eV": -0.03, "share_on_the_guest": 0.67}, "lowest_empty_level": {"over_the_film's_valence_edge_eV": 1.28, "share_on_the_guest": 0.62}, "atoms_within_3.6_Å_of_the_guest_xyz": "N -0.61 0.49 1.78; N -0.85 1.53 -0.89; H 1.81 0.89 0.87; N 1.70 -1.31 -0.56; N -1.09 -1.92 0.87; N -1.54 -0.74 -1.88; H 2.54 -0.77 -0.33; Si -1.72 -0.75 2.05; Si -1.98 -1.95 -0.67; Si -2.26 0.87 -1.61; Si 1.78 2.39 0.78; Si -1.10 2.11 2.01; Si 0.02 2.73 -1.69; N 1.60 2.74 -0.91; N 0.43 2.91 1.66; Si 1.72 -2.92 0.32; Si 1.80 -1.73 -2.32"}, "cell 2": {"from_its_crystal_eV": 0.52, "charge_correction_in_that_eV": 0.24, "film's_bonds_changed": {"broken": {"Si–N": 1, "Si–H": 1}, "made": {"Si–Si": 1}}, "neighbours_Å": "H 1.75, N 2.05, N 2.23, N 2.31, N 2.35, Si 2.43, N 2.46, H 2.47, N 2.56", "cell's_moment_μB": 1.0, "guest's_Hirshfeld_moment_μB": 0.84, "highest_filled_level": {"over_the_film's_valence_edge_eV": 0.11, "share_on_the_guest": 0.67}, "lowest_empty_level": {"over_the_film's_valence_edge_eV": 1.42, "share_on_the_guest": 0.53}, "atoms_within_3.6_Å_of_the_guest_xyz": "H -0.82 1.43 0.61; N -0.58 -1.88 -0.56; N 1.38 1.70 -0.41; N 1.60 -1.32 1.01; N 0.06 0.33 -2.33; Si -0.08 -2.18 1.06; N -1.00 -0.99 2.02; H -2.18 0.43 -1.07; N 0.91 0.94 2.20; Si 0.76 2.38 1.10; Si 0.79 1.88 -2.03; Si -1.69 0.21 -2.47; Si 2.37 -0.05 2.03; Si -0.35 0.21 3.19; Si 2.61 -2.05 -0.24; Si -0.81 -2.57 -2.14; Si 3.19 1.54 -0.36"}}}, "+2": {"mean_from_its_crystal_eV": {"r²SCAN": 1.56, "r²SCAN+rVV10": 1.4, "PBEsol": 1.52}, "mean_from_the_free_atom_eV": {"r²SCAN": -3.08, "r²SCAN+rVV10": -3.47, "PBEsol": -4.3, "HSE06": -2.89, "DD-PBE0": -2.89}, "r²SCAN_lowest_sites": {"cell 1": {"from_its_crystal_eV": 1.45, "charge_correction_in_that_eV": 0.98, "film's_bonds_changed": "none", "neighbours_Å": "H 1.98, H 2.20, N 2.30, N 2.32, N 2.33, N 2.39", "cell's_moment_μB": 2.0, "guest's_Hirshfeld_moment_μB": 1.65, "highest_filled_level": {"over_the_film's_valence_edge_eV": -0.48, "share_on_the_guest": 0.75}, "lowest_empty_level": {"over_the_film's_valence_edge_eV": 1.01, "share_on_the_guest": 0.66}, "atoms_within_3.6_Å_of_the_guest_xyz": "H 1.16 -1.26 -0.99; H 0.94 0.92 -1.77; N -0.59 -0.34 2.20; N -2.28 0.17 -0.42; N 0.77 2.16 0.41; N 1.90 -0.13 1.44; Si 0.90 -1.20 2.42; Si 1.42 2.28 -1.25; Si 1.90 1.63 1.69; H 2.78 -0.53 1.11; Si -2.31 1.88 -0.78; Si -0.88 2.87 0.68; Si 0.77 -2.72 -1.30; N -0.77 -3.07 -0.67; N 0.91 -2.70 1.56; Si -0.52 1.25 3.12; Si -2.91 -0.79 -1.72; Si -1.96 -1.40 2.61; N -1.49 2.37 2.26"}, "cell 2": {"from_its_crystal_eV": 1.68, "charge_correction_in_that_eV": 0.9, "film's_bonds_changed": {"broken": {"Si–N": 1, "Si–H": 1}, "made": {"Si–Si": 1}}, "neighbours_Å": "H 1.69, N 1.95, N 2.15, N 2.17, N 2.19, N 2.53, N 2.66", "cell's_moment_μB": 0, "lowest_empty_level": {"over_the_film's_valence_edge_eV": 0.21, "share_on_the_guest": 0.64}, "atoms_within_3.6_Å_of_the_guest_xyz": "H -1.17 1.15 0.41; N -0.74 -1.74 -0.46; N 1.19 1.76 -0.33; N 1.39 -1.24 1.12; N -0.18 0.41 -2.15; Si -0.31 -2.13 1.22; N 0.68 1.03 2.21; N -1.18 -0.94 2.18; Si 0.59 1.98 -1.96; Si 0.67 2.50 1.20; H -2.66 0.48 -1.09; Si 2.18 0.05 2.14; Si -1.95 0.29 -2.37; Si 2.40 -1.98 -0.14; Si -0.53 0.31 3.28; Si -1.00 -2.49 -2.06; Si 0.73 -0.67 -3.30; Si 3.03 1.63 -0.28; Si 3.20 -0.35 -1.59"}}}, "+3": {"mean_from_its_crystal_eV": {"r²SCAN": 3.61, "r²SCAN+rVV10": 3.47, "PBEsol": 3.37}, "mean_from_the_free_atom_eV": {"r²SCAN": -1.03, "r²SCAN+rVV10": -1.41, "PBEsol": -2.45, "HSE06": -1.01, "DD-PBE0": -1.0}, "r²SCAN_lowest_sites": {"cell 1": {"from_its_crystal_eV": 3.36, "charge_correction_in_that_eV": 2.02, "film's_bonds_changed": {"made": {"Si–N": 1}}, "neighbours_Å": "H 1.73, H 1.94, N 2.13, N 2.16, N 2.27, N 2.55", "cell's_moment_μB": 1.0, "guest's_Hirshfeld_moment_μB": 0.92, "lowest_empty_level": {"over_the_film's_valence_edge_eV": -0.32, "share_on_the_guest": 0.69}, "atoms_within_3.6_Å_of_the_guest_xyz": "H 1.28 -0.92 -0.71; H -0.78 0.27 1.76; N -2.11 -0.13 -0.27; N 1.18 -1.05 1.48; N -0.65 2.17 -0.15; N 0.98 0.89 -2.18; H -2.25 -0.45 -1.24; Si -0.17 -0.82 2.67; N -0.20 -2.82 -0.37; Si -2.35 1.67 -0.12; Si 1.86 -0.68 -2.13; Si 0.12 2.36 -1.78; Si 1.09 -2.70 0.85; Si 2.87 -0.36 1.73; Si -0.04 3.26 1.24; Si -3.31 -1.18 0.62; N 2.98 1.38 1.45"}, "cell 2": {"from_its_crystal_eV": 3.87, "charge_correction_in_that_eV": 2.12, "film's_bonds_changed": "none", "neighbours_Å": "N 2.14, N 2.16, N 2.17, H 2.26, N 2.39, N 2.50, N 2.81, Si 2.94", "cell's_moment_μB": 1.0, "guest's_Hirshfeld_moment_μB": 0.97, "lowest_empty_level": {"over_the_film's_valence_edge_eV": -0.51, "share_on_the_guest": 0.53}, "atoms_within_3.6_Å_of_the_guest_xyz": "N 1.95 0.13 -0.86; N -1.21 0.14 1.79; N -2.06 0.42 -0.54; H 0.09 -2.24 0.27; N 0.12 -1.29 -2.01; H -1.65 -0.76 1.57; N -0.08 1.43 -2.05; Si 2.29 1.31 0.47; Si 1.07 0.11 -2.46; Si -2.19 1.40 0.92; N 1.84 0.55 2.05; H -2.75 -0.33 -0.57; Si 0.49 2.88 0.35; Si 0.66 -2.72 -1.07; Si -1.88 1.14 -2.11; N -1.26 2.82 0.65; Si 3.13 -1.15 -0.67"}}}, "+4": {"mean_from_its_crystal_eV": {"r²SCAN": 6.09, "r²SCAN+rVV10": 5.91, "PBEsol": 5.52}, "mean_from_the_free_atom_eV": {"r²SCAN": 1.45, "r²SCAN+rVV10": 1.04, "PBEsol": -0.31, "HSE06": 1.57, "DD-PBE0": 1.59}, "r²SCAN_lowest_sites": {"cell 1": {"from_its_crystal_eV": 5.92, "charge_correction_in_that_eV": 3.19, "film's_bonds_changed": {"made": {"Si–N": 1}}, "neighbours_Å": "H 1.70, H 1.94, N 2.11, N 2.15, N 2.26, N 2.40", "cell's_moment_μB": 0.0, "guest's_Hirshfeld_moment_μB": 0.69, "highest_filled_level": {"over_the_film's_valence_edge_eV": -1.98, "share_on_the_guest": 0.51}, "atoms_within_3.6_Å_of_the_guest_xyz": "H 1.29 -0.92 -0.62; H -0.77 0.31 1.76; N -2.09 -0.14 -0.21; N 1.15 -1.01 1.51; N -0.66 2.16 -0.07; N 0.94 0.87 -2.03; H -2.25 -0.47 -1.17; N -0.23 -2.76 -0.31; Si -0.20 -0.78 2.71; Si 1.86 -0.70 -2.09; Si -2.36 1.67 -0.05; Si 0.08 2.38 -1.70; Si 1.07 -2.68 0.91; Si 2.85 -0.33 1.79; Si -0.05 3.26 1.33; Si -3.33 -1.18 0.69"}, "cell 2": {"from_its_crystal_eV": 6.26, "charge_correction_in_that_eV": 3.32, "film's_bonds_changed": {"broken": {"Si–Si": 1, "Si–N": 2}, "made": {"Si–N": 3}}, "neighbours_Å": "N 1.87, N 1.93, N 2.33, Si 2.51", "cell's_moment_μB": 0, "lowest_empty_level": {"over_the_film's_valence_edge_eV": -0.76, "share_on_the_guest": 0.7}, "atoms_within_3.6_Å_of_the_guest_xyz": "N 0.11 1.47 -1.14; N 1.61 -1.02 0.24; N -1.86 1.32 0.47; Si -0.06 -1.95 -1.58; H 0.32 2.15 1.65; Si -1.53 2.16 -1.11; Si -1.12 1.99 1.92; N -0.54 -3.00 -0.25; Si 1.05 1.32 -2.59; H 2.57 1.06 1.44; Si 2.93 -0.75 -0.90; N 2.50 0.40 -2.17; Si 2.10 -2.05 1.66; N 1.23 0.36 3.22; N -1.50 0.85 3.14"}}}}, "doubts": ["Some of these results are doubtful; see the notes after them."], "notes_on_the_results": {"doubts": ["No lower charge than the stablest was tried.", "At charge +2, the cells' sites rank quite differently in PBEsol than in r²SCAN, so the mean there is probably too high, and its levels unsure.", "At charge +3 in cell 2, the guest binds to or undoes a flaw of the cell's own (Si with 3 bonds), which may hold some of the charge, and may be rarer in a real film.", "At charge +4 in cell 1, in r²SCAN, r²SCAN+rVV10, HSE06 and DD-PBE0, a hole lies in the film, or in a new bond between its anions.", "At charge +4 in cell 1, the state in r²SCAN, r²SCAN+rVV10, PBEsol, HSE06 and DD-PBE0 has opposite spins on different atoms, but the structure was found without spin.", "At charge +4 in cell 1, the program questions the state or energy in PBEsol (changed_orbitals).", "At charge +4 in cell 2, the guest binds to or undoes a flaw of the cell's own (Si with 3 bonds), which may hold some of the charge, and may be rarer in a real film."]}, "run_times": ["the guest's starting places, by geometry alone, 2 runs: 11 to 13 s each on 4 vCPUs (AMD EPYC 9755).", "relaxations with a learned potential, and not DFT, 20 runs (125 atoms): 4 to 24 s each on one shared H100.", "relaxations at each charge, in r²SCAN at the searches' cutoff, in our DFT code, 2 runs (125 atoms): 210 to 254 s each on one H100.", "single points in r²SCAN, then r²SCAN+rVV10, then PBEsol, with the search for lower states, in our DFT code, 12 runs (124 to 125 atoms): 68 to 433 s each on 8 vCPUs (AMD EPYC, AMD EPYC 9755, Intel Xeon).", "single points in HSE06, then DD-PBE0, with the search for lower states, in our DFT code, 2 runs (124 atoms): 13 to 14 s each on one H200.", "relaxations at each charge, in r²SCAN at the searches' cutoff, in our DFT code (125 atoms): 606 s on 4 vCPUs (AMD EPYC 9755).", "single points in HSE06, then DD-PBE0, with the search for lower states, in our DFT code, 10 runs (125 atoms): 25 to 48 s each on one H100.", "relaxations of the film with the guest taken out, in r²SCAN at the searches' cutoff, in our DFT code, 2 runs (124 atoms): 389 to 862 s each on 4 vCPUs (AMD EPYC 9755, AMD EPYC 9845).", "single points in r²SCAN, with the search for lower states, in our DFT code, 2 runs (124 atoms): 78 to 218 s each on 8 vCPUs (AMD EPYC 9755).", "the free atom in r²SCAN, in our DFT code (1 atoms): 245 s on 8 vCPUs (AMD EPYC).", "the free atom in r²SCAN+rVV10, in our DFT code (1 atoms): 95 s on 8 vCPUs (AMD EPYC).", "the free atom in PBEsol, in our DFT code (1 atoms): 60 s on 8 vCPUs (AMD EPYC).", "the free atom in HSE06, in our DFT code (1 atoms): 80 s on 8 vCPUs (AMD EPYC).", "the free atom in DD-PBE0, in our DFT code (1 atoms): 200 s on 8 vCPUs (AMD EPYC).", "the guest's own crystal, relaxed in r²SCAN, in our DFT code (2 atoms): 14 s on 8 vCPUs (AMD EPYC).", "the guest's own crystal, relaxed in r²SCAN+rVV10, in our DFT code (2 atoms): 18 s on 8 vCPUs (AMD EPYC).", "the guest's own crystal, relaxed in PBEsol, in our DFT code (2 atoms): 10 s on 8 vCPUs (AMD EPYC)."]}